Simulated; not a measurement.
{"material": "amorphous SiO₂/largely crystalline HfO₂ with an oxide layer of 50% Ba and 50% Rb", "family": "dipole layers between amorphous silica and largely crystalline hafnia", "design": {"dopant": "Ba", "codopant": "Rb", "share": 50}, "added_cations_1e14_per_cm2": {"Ba": 3.63, "Rb": 3.63}, "method": "Learned potentials made this structure. NEP89 quenched the two films, and PET-MAD relaxed them, and then, with every mass set to 25 u, melted the middle of the stack at 5000 K, held it at 3200 K for 4.5 ps, cooled it to 1400 K in 9 ps and then to 100 K, and relaxed it. r²SCAN at 500 eV (PAW, Γ point, dipole correction) then relaxed it for up to 12 steps, towards 0.12 eV/Å. Atoms tagged 0 stayed where the potentials put them, and those tagged 2 moved as one body. The undoped stacks' and crystalline oxides' values were calculated beforehand in the DFT code, with the same PAW files. A threshold shift is the vacuum step of a blank, which is the same stack with a layer of HfO₂, less this stack's.", "check_against_measurements": "This method missed its check: for six elements, differences between mean shifts were 0.32 V off, where 0.25 was allowed and predicting no change gives 0.44. That supports a large change's direction, and not its size. The other quantities are unchecked. No measured shift was compared for Ba. No measured shift was compared for Rb.", "limits": "There is no silicon channel, gate metal or fixed charge, and the layer was put at the interface by hand. The potentials have no explicit long-range electrostatics. PET-MAD's energies favour large dipoles more than r²SCAN's do, so it probably exaggerates differences between layers. The slab's free faces can set its gap. The melt's height is fixed by an assumed volume for each oxide, which the added thickness mostly repeats.", "note": "This is one small glass. Its step scatters from glass to glass by 0.6 to 1.2 V, depending on the layer, so only the mean of many is a prediction. A state's shares are as the DFT code divides it among the atoms, and another division would give other shares.", "zero_of_the_shifts": "The blank only adds HfO₂ to HfO₂, which should shift nothing, yet its vacuum step lies 0.26 ± 0.05 V from that of the stack with no layer, for an unknown cause. So the zero of these shifts is unsure by about that much, and those from the blank were mostly more negative than the measured ones.", "threshold_shift_of_all_cells_V": {"mean": -1.64, "standard_error": 0.106, "cells": 126, "mean_from_the_stack_with_no_layer": -1.378}, "r2SCAN": {"vacuum_step_hafnia_less_silica_eV": 1.245, "slab_gap_eV": 2.842, "highest_filled_state_shares": {"Si": 0.0, "O": 0.93, "Hf": 0.04, "Ba": 0.02, "Rb": 0.0}, "lowest_empty_state_shares": {"Si": 0.31, "O": 0.66, "Hf": 0.0, "Ba": 0.01, "Rb": 0.03}, "threshold_shift_V": -2.492, "largest_force_left_eV_per_angstrom": 0.467, "dopants": {"Ba": {"effective_coordination_number": 4.81, "oxygen_bond_angstrom": 2.685, "share_of_its_oxygens_on_Si": 0.67, "share_of_its_oxygens_on_Hf": 0.33}, "Rb": {"effective_coordination_number": 5.54, "oxygen_bond_angstrom": 2.966, "share_of_its_oxygens_on_Si": 0.77, "share_of_its_oxygens_on_Hf": 0.32}}, "Si_O_Si_bridges": 43, "oxygens_on_one_Si": 10, "O_O_bonds": 0}, "structure_from_the_learned_potentials": {"cell_angstrom": [10.5, 10.5, 30.0], "elements": "Si O O O O O O Si O Si O O Si O Si Si O O O O O O O Si O Si Si Si O Si O O Si O Si O O O Si Si O O O O O O Si Si O O O O O O Si Si O O O O O Si Si O O O O Si O Si O Si Hf O O Hf O O Hf Hf Hf O O Hf O O Hf O O O O O O Hf Hf O O Hf O O O O O O O O Hf O O Hf O O Hf Hf O O Hf O O O O O O Hf O Hf O O O Hf O O O Hf Hf Hf Hf O O O O O Hf Hf O Ba O Rb Ba O O O Ba Rb Rb Ba O Rb", "tags": "11101010101011101001100101010110001111101001011000011100110100110100000121111222111222112121221211121112111222122122121122212111121221212121222211111111111111", "positions_angstrom": [[10.228, 5.568, 13.049], [2.364, 9.002, 12.097], [8.03, 6.921, 17.141], [4.388, 4.452, 6.328], [3.645, 5.061, 13.748], [7.135, 4.186, 6.261], [1.226, 0.94, 12.337], [8.097, 5.47, 6.636], [1.001, 5.132, 13.925], [2.338, 1.19, 6.072], [6.001, 1.283, 10.089], [5.652, 2.505, 7.705], [5.72, 7.853, 9.892], [6.686, 6.504, 10.21], [7.386, 5.407, 17.135], [0.326, 8.301, 8.697], [0.125, 6.679, 11.899], [5.387, 7.601, 8.305], [7.51, 8.94, 7.239], [6.596, 7.536, 14.149], [7.43, 2.539, 12.54], [2.685, 3.723, 8.04], [7.8, 0.941, 7.829], [2.129, 2.072, 11.665], [9.202, 10.196, 5.683], [4.383, 1.005, 10.352], [0.176, 9.542, 6.015], [2.332, 4.136, 13.758], [9.549, 5.746, 5.935], [2.955, 8.724, 10.602], [10.256, 9.347, 12.083], [5.148, 8.707, 6.043], [6.307, 1.23, 8.477], [0.181, 9.492, 7.629], [1.147, 9.854, 12.856], [9.522, 4.282, 12.36], [9.655, 8.176, 9.826], [4.144, 7.561, 10.581], [7.318, 5.254, 9.365], [5.132, 10.328, 6.3], [9.107, 6.271, 14.033], [1.743, 5.409, 6.1], [5.978, 4.854, 8.542], [2.156, 3.613, 12.147], [0.517, 6.892, 7.907], [3.716, 10.076, 10.133], [7.924, 3.949, 12.111], [0.481, 6.482, 6.333], [0.49, 7.967, 5.547], [2.345, 2.781, 5.614], [3.814, 0.568, 5.754], [6.357, 9.148, 10.44], [1.725, 8.48, 9.566], [8.449, 4.176, 17.128], [2.765, 4.144, 6.47], [6.256, 7.944, 6.975], [7.725, 4.132, 10.45], [7.086, 5.269, 12.715], [8.501, 5.274, 8.211], [3.763, 2.076, 9.343], [6.557, 0.323, 5.637], [7.849, 10.387, 6.568], [7.643, 6.716, 13.319], [8.24, 7.685, 12.099], [1.267, 0.123, 5.442], [1.396, 2.229, 10.14], [5.297, 0.058, 7.925], [2.272, 2.344, 8.785], [1.971, 1.234, 7.656], [5.749, 4.013, 7.151], [7.004, 6.656, 6.356], [9.694, 7.957, 11.457], [9.994, 2.194, 24.122], [4.677, 0.448, 20.489], [9.899, 3.833, 20.629], [0.428, 5.679, 20.46], [1.917, 0.432, 20.842], [3.596, 3.943, 24.549], [2.153, 7.442, 23.027], [4.744, 5.691, 24.115], [3.115, 4.025, 19.015], [1.852, 2.157, 18.842], [4.62, 7.449, 20.821], [9.992, 5.693, 24.131], [5.994, 5.692, 22.53], [6.036, 0.441, 24.496], [0.585, 2.151, 20.393], [1.875, 3.946, 20.83], [8.844, 7.445, 24.558], [7.137, 9.281, 18.913], [8.847, 0.45, 24.557], [9.866, 0.419, 20.729], [8.845, 3.942, 24.552], [4.743, 9.189, 24.121], [0.547, 9.24, 20.391], [0.743, 9.187, 22.546], [7.122, 2.086, 18.934], [8.453, 3.772, 19.189], [9.431, 5.694, 19.071], [0.787, 3.945, 24.495], [7.159, 7.368, 20.734], [3.054, 4.196, 17.064], [4.392, 2.317, 18.789], [3.271, 9.19, 22.733], [7.155, 0.421, 20.941], [4.375, 9.038, 18.829], [3.145, 7.484, 19.413], [8.523, 2.195, 22.733], [0.787, 0.444, 24.495], [7.409, 7.444, 23.024], [1.76, 5.856, 18.97], [3.596, 7.442, 24.548], [9.994, 9.193, 24.132], [5.698, 5.676, 20.393], [8.522, 9.196, 22.746], [3.268, 5.692, 22.732], [8.396, 0.431, 19.355], [0.75, 2.192, 22.54], [4.602, 4.002, 20.601], [9.606, 9.266, 18.718], [0.742, 5.696, 22.544], [3.274, 2.191, 22.739], [6.037, 3.948, 24.496], [5.699, 2.244, 20.385], [3.596, 0.44, 24.552], [5.736, 9.192, 20.382], [3.294, 0.578, 16.989], [1.87, 9.145, 18.873], [1.88, 7.5, 20.967], [7.41, 0.445, 23.029], [9.905, 7.546, 20.616], [8.521, 5.695, 22.743], [6.036, 7.438, 24.491], [8.457, 7.558, 19.139], [7.407, 3.945, 23.024], [3.237, 0.418, 18.942], [4.742, 2.192, 24.128], [3.74, 1.602, 11.75], [5.996, 2.198, 22.545], [7.155, 3.933, 20.864], [0.786, 7.444, 24.505], [5.997, 9.188, 22.539], [2.158, 3.941, 23.023], [2.159, 0.441, 23.025], [1.019, 9.781, 14.409], [4.736, 2.665, 16.205], [9.643, 2.043, 18.777], [9.149, 1.14, 10.556], [4.505, 6.668, 15.702], [2.321, 2.827, 14.626], [4.299, 5.885, 18.84], [6.188, 5.11, 16.124], [1.142, 1.362, 16.308], [0.377, 5.458, 16.681], [9.189, 8.779, 15.663], [4.63, 4.868, 11.451], [6.886, 5.327, 18.74], [6.557, 10.206, 12.851]]}, "structure_after_r2SCAN": {"cell_angstrom": [10.5, 10.5, 30.0], "elements": "Si O O O O O O Si O Si O O Si O Si Si O O O O O O O Si O Si Si Si O Si O O Si O Si O O O Si Si O O O O O O Si Si O O O O O O Si Si O O O O O Si Si O O O O Si O Si O Si Hf O O Hf O O Hf Hf Hf O O Hf O O Hf O O O O O O Hf Hf O O Hf O O O O O O O O Hf O O Hf O O Hf Hf O O Hf O O O O O O Hf O Hf O O O Hf O O O Hf Hf Hf Hf O O O O O Hf Hf O Ba O Rb Ba O O O Ba Rb Rb Ba O Rb", "tags": "11101010101011101001100101010110001111101001011000011100110100110100000121111222111222112121221211121112111222122122121122212111121221212121222211111111111111", "positions_angstrom": [[10.318, 5.54, 12.94], [2.542, 8.964, 12.035], [9.66, 6.401, 17.002], [4.388, 4.452, 6.328], [3.776, 4.901, 13.657], [7.135, 4.186, 6.261], [1.218, 0.814, 12.324], [8.097, 5.47, 6.636], [1.176, 5.222, 13.707], [2.338, 1.19, 6.072], [5.98, 1.256, 10.068], [5.652, 2.505, 7.705], [5.703, 7.836, 9.924], [6.732, 6.544, 10.174], [8.919, 4.938, 16.963], [0.326, 8.301, 8.697], [0.077, 6.516, 11.633], [5.387, 7.601, 8.305], [7.51, 8.94, 7.239], [6.859, 7.568, 14.318], [7.152, 2.767, 12.632], [2.685, 3.723, 8.04], [7.8, 0.941, 7.829], [2.107, 1.939, 11.632], [9.202, 10.196, 5.683], [4.365, 0.905, 10.306], [0.176, 9.542, 6.015], [2.391, 4.088, 13.688], [9.549, 5.746, 5.935], [2.996, 8.664, 10.507], [10.448, 9.139, 12.199], [5.148, 8.707, 6.043], [6.307, 1.23, 8.477], [0.181, 9.492, 7.629], [1.326, 9.743, 12.873], [9.542, 4.198, 12.432], [9.66, 8.266, 9.816], [4.141, 7.486, 10.522], [7.322, 5.266, 9.376], [5.132, 10.328, 6.3], [9.313, 6.372, 13.909], [1.743, 5.409, 6.1], [5.978, 4.854, 8.542], [2.236, 3.46, 12.123], [0.517, 6.892, 7.907], [3.652, 10.026, 9.911], [7.933, 4.048, 12.171], [0.481, 6.482, 6.333], [0.49, 7.967, 5.547], [2.345, 2.781, 5.614], [3.814, 0.568, 5.754], [6.23, 9.144, 10.569], [1.723, 8.413, 9.542], [9.937, 3.654, 16.924], [2.765, 4.144, 6.47], [6.256, 7.944, 6.975], [7.736, 4.186, 10.493], [7.174, 5.421, 12.728], [8.501, 5.274, 8.211], [3.763, 2.073, 9.367], [6.557, 0.323, 5.637], [7.849, 10.387, 6.568], [7.822, 6.826, 13.337], [8.274, 7.765, 12.047], [1.267, 0.123, 5.442], [1.386, 2.14, 10.12], [5.297, 0.058, 7.925], [2.272, 2.344, 8.785], [1.971, 1.234, 7.656], [5.749, 4.013, 7.151], [7.004, 6.656, 6.356], [9.747, 7.9, 11.427], [11.623, 1.65, 23.955], [6.302, -0.121, 20.31], [11.514, 3.291, 20.445], [2.059, 5.132, 20.291], [3.545, -0.11, 20.654], [5.225, 3.399, 24.382], [3.783, 6.898, 22.86], [6.374, 5.147, 23.948], [4.736, 3.432, 18.888], [3.48, 1.625, 18.693], [6.238, 6.896, 20.648], [11.621, 5.15, 23.964], [7.623, 5.148, 22.363], [7.665, -0.103, 24.329], [2.203, 1.62, 20.252], [3.49, 3.412, 20.65], [10.474, 6.901, 24.39], [8.759, 8.77, 18.715], [10.477, -0.094, 24.39], [11.489, -0.097, 20.591], [10.474, 3.398, 24.385], [6.372, 8.645, 23.954], [2.181, 8.714, 20.239], [2.373, 8.643, 22.378], [8.698, 1.536, 18.698], [10.057, 3.255, 19.008], [11.022, 5.152, 18.926], [2.416, 3.401, 24.328], [8.777, 6.828, 20.548], [4.81, 3.457, 16.904], [6.013, 1.744, 18.696], [4.901, 8.646, 22.566], [8.777, -0.095, 20.756], [6.012, 8.48, 18.65], [4.762, 6.944, 19.265], [10.152, 1.651, 22.566], [2.417, -0.1, 24.328], [9.038, 6.9, 22.856], [3.365, 5.297, 18.737], [5.225, 6.898, 24.381], [11.624, 8.649, 23.965], [7.31, 5.128, 20.246], [10.151, 8.652, 22.579], [4.897, 5.148, 22.565], [10.045, -0.099, 19.214], [2.38, 1.649, 22.373], [6.218, 3.456, 20.431], [11.241, 8.756, 18.611], [2.371, 5.152, 22.376], [4.904, 1.647, 22.572], [7.666, 3.404, 24.328], [7.342, 1.677, 20.254], [5.226, -0.104, 24.384], [7.363, 8.643, 20.212], [4.981, 0.08, 16.772], [3.508, 8.601, 18.711], [3.491, 6.93, 20.784], [9.039, -0.099, 22.862], [11.534, 7.004, 20.45], [10.15, 5.151, 22.575], [7.665, 6.894, 24.324], [10.099, 7.041, 19.013], [9.036, 3.401, 22.856], [4.88, -0.154, 18.74], [6.372, 1.648, 23.961], [3.708, 1.378, 11.733], [7.626, 1.654, 22.378], [8.779, 3.378, 20.678], [2.415, 6.9, 24.338], [7.626, 8.644, 22.371], [3.787, 3.398, 22.856], [3.788, -0.103, 22.857], [1.487, 9.638, 14.418], [6.916, 2.073, 16.413], [11.256, 1.514, 18.591], [8.521, 0.647, 11.309], [5.449, 5.666, 15.928], [2.142, 2.926, 14.686], [5.883, 5.325, 18.666], [7.696, 4.729, 15.947], [2.616, 1.077, 16.314], [1.708, 5.308, 16.507], [9.401, 8.716, 15.746], [4.82, 4.47, 11.525], [8.445, 4.763, 18.56], [4.843, 9.366, 13.655]]}, "run_times": ["melt and quench of 2 cells with the learned potential PET-MAD, 64 runs (158 atoms): 2,030 to 7,822 s each on 4 vCPUs (AMD EPYC, Intel Xeon).", "r²SCAN relaxation, 126 runs (158 atoms): 132 to 1,208 s each on 16 vCPUs (AMD EPYC, Intel Xeon).", "HSE06 single point, 4 runs (158 atoms): 403 to 913 s each on 16 vCPUs (AMD EPYC, Intel Xeon)."]}